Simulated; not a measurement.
{"formula": "Ag2VI3O11", "space_group": "Pbca", "property": "a calculation that gave no result", "of": "an insulator's band gap by Slater's half-occupation idea, a semilocal stand-in for GW", "method": {"name": "the DFT-1/2 method, starting from the crystal as relaxed in r²SCAN+rVV10", "program": "VASP 6.6.1", "in_general": "Ferreira, Marques and Teles's method (2008) adds to PBEsol the change in an atom's potential on losing half an electron, cut off to give the widest gap. It is self-consistent, without spin–orbit coupling. Against Tran and Blaha's measured gaps (2017), ours average 0.3 eV too wide for 32 semiconductors (at worst 1.0), and too narrow for five wide-gap oxides (0.5), seven wide-gap halides (1.0), and copper(I) oxide and halides (0.9). Quantum ESPRESSO 7.5's atomic code gives that change in the potential, and VASP the levels. Our own scripts trim the change, add it to the PAW data, choose the shells and radii, and find the band edges."}, "notes": ["Its times may leave out other runs that it had begun."], "structure": {"cell": {"a": 7.051, "b": 34.616, "c": 7.718}, "sites": [["Ag", "8c", 0.0482, 0.0821, 0.2363], ["Ag", "8c", 0.0458, 0.2387, 0.7816], ["V", "8c", 0.0406, 0.5819, 0.7823], ["I", "8c", 0.19, 0.6831, 0.0537], ["I", "8c", 0.1995, 0.6492, 0.5356], ["I", "8c", 0.2477, 0.0063, 0.0188], ["O", "8c", 0.0177, 0.121, 0.8743], ["O", "8c", 0.051, 0.6887, 0.4674], ["O", "8c", 0.0535, 0.5299, 0.8982], ["O", "8c", 0.0547, 0.038, 0.9518], ["O", "8c", 0.0704, 0.1865, 0.4116], ["O", "8c", 0.0814, 0.6066, 0.9556], ["O", "8c", 0.1834, 0.69, 0.8193], ["O", "8c", 0.2001, 0.6215, 0.3343], ["O", "8c", 0.2154, 0.5314, 0.2254], ["O", "8c", 0.2288, 0.7333, 0.1075], ["O", "8c", 0.2339, 0.0748, 0.6925]], "relaxed_in": "r²SCAN+rVV10", "starting_structure": "a measured one from the Crystallography Open Database"}, "notes_on_the_results": {"notes": ["It was stopped before it finished."]}, "run_times": {"this_calculation": ["VASP, PBEsol-1/2 ground state and band-edge search, with the coarser runs that choose the correction, unfinished (136 atoms, 18 k-points): 20 h on 60 vCPUs (AMD EPYC)."]}}